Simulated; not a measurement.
{"formula": "VRh5", "space_group": "Cmmm", "property": "relaxed structure and formation energy", "method": {"name": "r²SCAN", "program": "dft", "known_error": "On alloys and other crystals with few anions or none in our tests, it missed measured formation enthalpies by 0.05 eV per atom and volumes by 1.5% on average. Its competing phases and elements may have used any of our builds. Put on one zero, their energies agreed within 0.13 meV per atom in nine of ten, but about one magnetic run in fifty ended in another state."}, "notes": ["A learned potential took the relaxation's first steps, and DFT finished it. No distortion of lower symmetry was looked for, except any that an order of spins or orbitals brings, so the crystal may be unstable against one.", "The hull is built from a list of measured and predicted phases of these elements, in the same method. Most of those were relaxed by a learned potential and then loosely by DFT, which in a few left the potential's cell as it was.", "In our tests the cohesive energies of 22 transition metals missed by 0.4 eV per atom on average, and a compound carries its elements' errors in proportion.", "The states at the Fermi level are averaged over about 0.1 eV.", "A label such as Rh1 counts that element's sites, in the structure's order.", "The formation energy is relative to bcc V and fcc Rh.", "Our list of phases has no other structure of this formula, so none was compared."], "structure": {"cell": {"a": 3.786, "b": 11.286, "c": 3.803}, "sites": [["V", "2a", 0, 0, 0], ["Rh", "2c", 0.5, 0, 0.5], ["Rh", "4i", 0, 0.3395, 0], ["Rh", "4j", 0, 0.1642, 0.5]], "relaxed_in": "r²SCAN", "before_relaxation": {"source": "a calculated one from the Open Quantum Materials Database", "space_group": "Cmmm", "cell": {"a": 3.806, "b": 11.371, "c": 3.826}, "sites": [["V", "2a", 0, 0, 0], ["Rh", "2c", 0.5, 0, 0.5], ["Rh", "4i", 0, 0.3397, 0], ["Rh", "4j", 0, 0.1645, 0.5]]}}, "values": {"formation_energy_eV_per_atom": -0.291, "energy_above_hull_meV_per_atom": 0, "cohesive_energy_eV_per_atom": 5.6, "band_gap_eV": 0.0, "states_at_fermi_level_per_eV_per_atom": 0.71, "unenhanced_sommerfeld_coefficient_mJ_per_K2_per_mol_of_atoms": 1.67, "density_g_per_cm3": 11.56, "volume_Å3_per_atom": 13.54, "magnetic_order": "none", "dimensions_of_bonding": 3, "is_polar": false, "nearest_neighbours_Å": {"V–Rh": 2.62, "Rh–Rh": 2.63}, "neighbours": {"V": "12 Rh (4 at 2.62, 4 at 2.66 and 4 at 2.68 Å) [cuboctahedron]", "Rh1": "8 Rh (4 at 2.63 and 4 at 2.65 Å) and 4 V at 2.68 Å [cuboctahedron]", "Rh2": "2 V at 2.62 Å and 10 Rh at 2.63 to 2.77 Å [cuboctahedron]", "Rh3": "10 Rh at 2.65 to 2.74 Å and 2 V at 2.66 Å [cuboctahedron]"}, "shortest_distances_of_other_pairs_Å": {"V–V": 3.79}, "lowest_mixture_of_other_formulas": [{"formula": "VRh8", "space_group": "I4/mmm", "share_of_atoms": 0.6, "formation_energy_eV_per_atom": -0.191, "structure_is_from": "OQMD"}, {"formula": "VRh3", "space_group": "P6_3/mmc", "share_of_atoms": 0.4, "formation_energy_eV_per_atom": -0.424, "structure_is_from": "the Materials Project"}], "energy_above_that_mixture_meV_per_atom": -7}, "notes_on_the_results": {"notes": ["The VRh₃ in the mixture lies 9 meV per atom below a measured form, which is in space group Pm-3m (COD 1523066).", "The relaxed crystal is itself among the listed phases, one from OQMD.", "No lower state came from starting with parallel spins."]}, "run_times": {"relaxation_and_ground_state": ["The learned potential PET-OMat, first guess at the structure, which DFT may not use (6 atoms): 10 s on 4 vCPUs (AMD EPYC).", "r²SCAN single point, 5 runs (6 atoms): from 8 s (540 k-points, light settings) to 15 s (540 k-points, spin-polarised, light settings) on 4 vCPUs (AMD EPYC), summing to 59 s.", "r²SCAN relaxation (6 atoms, 480 k-points, 5 steps): 15 s on 4 vCPUs (AMD EPYC).", "r²SCAN single point with band energies (6 atoms, 540 k-points, bands at 375 k-points): 18 s on 4 vCPUs (AMD EPYC).", "Together these used 6.8 vCPU-minutes."]}}